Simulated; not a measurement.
{"formula": "C4H6N4", "space_group": "C2/c", "property": "band gap under pressure", "method": {"name": "r²SCAN+rVV10, from cells of slightly less and more volume with the shape and atoms relaxed, at 0 K", "program": "dft", "known_error": "In our tests of r²SCAN on nine mostly stiff crystals without moments, the gap's dE/d ln V was on average 1.0 eV from the measured one and its dE/dP 7 meV per GPa, though a soft crystal's error per GPa can be many times that."}, "notes": ["Its molecules, chains or layers are only weakly bound to one another, so the modulus, and any slope per GPa, is rough.", "The remaining notes are on the crystal's structure and ground state.", "In a crystal of molecules, the gap in r²SCAN+rVV10 was typically 35 to 45% narrower than by G₀W₀ in our tests."], "values": {"gap_slope_with_pressure_meV_per_GPa": 72.1, "gap_slope_with_log_volume_eV": -1.01, "least_direct_gap_slope_with_log_volume_eV": -1.05, "hydrostatic_bulk_modulus_GPa": 14.0}, "structure": {"cell": {"a": 7.491, "b": 14.616, "c": 8.874, "beta": 103.96}, "sites": [["C", "8f", 0.0336, 0.2123, 0.3282], ["C", "8f", 0.0511, 0.4617, 0.8243], ["C", "8f", 0.064, 0.1269, 0.4054], ["C", "8f", 0.1035, 0.3763, 0.8975], ["H", "8f", 0.062, 0.2756, 0.3931], ["H", "8f", 0.0942, 0.4748, 0.3854], ["H", "8f", 0.0964, 0.0639, 0.6102], ["H", "8f", 0.1031, 0.1798, 0.6186], ["H", "8f", 0.2235, 0.0688, 0.9134], ["H", "8f", 0.2279, 0.1854, 0.9144], ["N", "8f", 0.0313, 0.0485, 0.3279], ["N", "8f", 0.0523, 0.2978, 0.8239], ["N", "8f", 0.1324, 0.1229, 0.5634], ["N", "8f", 0.2031, 0.3737, 0.0485]], "relaxed_in": "r²SCAN+rVV10", "starting_structure": "a measured one from the Crystallography Open Database"}, "ground_state": {"method": "r²SCAN+rVV10", "program": "dft", "energy_above_hull_meV_per_atom": 179, "band_gap_eV": 2.26, "magnetic_order": "none"}, "notes_on_the_results": {"notes": ["With 2% less and more volume (steps of 0.02 in ln V), and the shape and atoms relaxed, the pressure changes by +0.30 and −0.26 GPa, which is a bulk modulus of 14.0 GPa. Each 1% of volume changes a by 0.66%, b by −0.01% and c by 0.61%, and the angles too.", "The r²SCAN+rVV10 gap changes by +24 meV when squeezed and by −16 meV when stretched, so dE/d ln V is −1.01 eV and dE/dP is 72.1 meV per GPa.", "The least direct gap changes by +25 meV when squeezed and by −17 meV when stretched, so its dE/d ln V is −1.05 eV and its dE/dP is 75.2 meV per GPa.", "The remaining notes are on the crystal's structure and ground state.", "Its volume ends 6% smaller than in the measured structure from which it began. The calculation leaves out thermal and zero-point expansion."]}, "run_times": {"this_property": ["r²SCAN+rVV10 relaxation in a fixed cell, 9 runs (56 atoms, 90 k-points): from 26 s (1 step) to 2.0 min (7 steps) on 16 vCPUs (Intel Xeon), summing to 7.8 min.", "r²SCAN+rVV10 single point with band energies, 3 runs (56 atoms, 3×3×3 k-mesh, bands at 53 k-points): 18 to 22 s each on 16 vCPUs (Intel Xeon), summing to 61 s.", "Together these used 2.3 vCPU-hours."]}}